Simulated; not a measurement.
{"formula": "SrLu2O4", "space_group": "Pnma", "property": "point defect", "of": {"defect": "La on Sr's site"}, "method": {"name": "r²SCAN supercell at one k-point, searched from several starting structures in PBEsol, corrected for its size, and set against HSE06's band edges", "program": "VASP 6.6.1, with our DFT code for the band edges and the permittivity, and pydefect 0.10.1 for the correction"}, "notes": ["Charges from +1 to −1 were calculated, in a supercell of 84 atoms whose images lie 10.0 Å apart. There, at one mean-value k-point, away from Γ, VASP relaxed ten defect structures with PBEsol, and then, with r²SCAN, the best at each charge that the defect held. A relaxation stops, often at its first step in the second functional, once it is predicted to gain under 4 meV more in the first or 8 meV in the second, and that gain is counted. One that runs out of steps may have up to 50 meV left. The size correction (after Kumagai and Oba) uses a static permittivity of 15.9 to 17.7 by axis.", "The remaining notes are on the crystal's structure and ground state.", "The gap in r²SCAN is typically 20 to 30% too narrow, by our tests."], "caution": "Some of these results are doubtful; see the notes after them.", "structure": {"cell": {"a": 9.965, "b": 3.331, "c": 11.73}, "sites": [["Sr", "4c", 0.2462, 0.25, 0.1508], ["Lu", "4c", 0.0739, 0.25, 0.3883], ["Lu", "4c", 0.0786, 0.25, 0.8912], ["O", "4c", 0.0757, 0.25, 0.5762], ["O", "4c", 0.2902, 0.25, 0.8306], ["O", "4c", 0.3776, 0.25, 0.521], ["O", "4c", 0.4816, 0.25, 0.2832]], "relaxed_in": "r²SCAN", "starting_structure": "a calculated one from the Open Quantum Materials Database"}, "values": {"host_band_gap_eV": 5.3, "stable_charges": [1, 0], "further_charges_may_be_stable": true, "transition_levels": [{"charges": "+1/0", "above_valence_band_eV": null, "below_conduction_band_eV": null}], "formation_energy_with_fermi_level_at_valence_band_top_eV": {"+1": -4.04, "0": null, "-1": 6.69}, "formation_energy_with_fermi_level_in_mid_gap_eV": -1.38, "growth_for_these_energies": {"favours_the_defect": "most", "chemical_potentials_from_elements_at_0_K_eV": {"La": -0.06, "Sr": 0.0}, "in_equilibrium_with": ["elemental Sr", "solid Lu₂O₃ from the Materials Project", "solid LaLuO₃ from the Materials Project"]}, "unpaired_electrons": {"+1": 0, "0": 1}}, "ground_state": {"method": "r²SCAN", "program": "our DFT code", "energy_above_hull_meV_per_atom": 0, "magnetic_order": "none"}, "notes_on_the_results": {"notes": ["Aligned by the mean electrostatic potential, HSE06's valence-band top lies 0.94 eV below r²SCAN's, and its conduction-band bottom 0.30 eV above r²SCAN's, whose gap is 4.06 eV with the supercell's settings. Unless it is said below, a deep level stays put while those edges move, so its depth changes by that edge's shift.", "It isn't known whether the defect can turn negative.", "At a charge of +1, it has 8 O at 2.48 to 2.72 Å, where Sr had 8 O at 2.57 to 2.81 Å. At a charge of 0 the defect has the localised electron. 52% of its orbital is on one La, with 7% on one Lu and 6% on one Sr nearby. The La's 8 bonds to O, of 2.48 to 2.72 Å, change by between −0.04 and +0.11 Å.", "The following capture's numbers are only for information, and aren't settled, since the energy of one of its two charges isn't. At a charge of 0 the defect can capture a hole from the valence-band top, which frees 4.80 eV. The atoms then move, by 1.4 amu^½ Å in mass-weighted distance, and give 0.65 eV to phonons, so the emission peaks at 4.15 eV. Of that relaxation, 0.35 eV is the correction for the cell's size, mostly for the ions' polarisation beyond it. The motion and its forces are only those within the cell. By the forces that set off that motion, the phonons' mean energy is 57 meV, and so the Huang–Rhys factor is 11. That makes the band 0.45 eV wide at half its height in the cold, and 0.51 eV at 300 K. The two states' parabolas cross 6.6 eV up, which is the classical barrier to capture without light. Any error in HSE06's gap passes into these energies.", "Where La has a partly filled d or f shell, its levels are less sure, since r²SCAN misplaces such a shell. At a charge of −1 the extra electrons spread widely from each of the search's usual starting structures that settled in PBEsol, whose conduction band lies too low. So four distorted starting structures were relaxed again at a k-point where that band lies 0.85 eV higher. None gave a settled structure with those electrons localised in the gap. A DX centre isn't ruled out.", "At a charge of 0 the electron settles on La, whose empty 4f levels r²SCAN puts too low, so that charge's energy and levels aren't settled.", "These numbers aren't settled, and are only for information. With the Fermi level at the valence-band top, the formation energy came out at 0.77 eV at a charge of 0. A localised carrier's energy is from an orbital of the distorted cell without it, and moves with its band edge from r²SCAN to HSE06. Counted from the valence-band top, the runs put the level (+1/0) at 4.80 eV.", "O₂ is taken as no richer than at 1000 K and 1 bar, and all else is at 0 K. With the Fermi level less than 4.04 eV above the valence-band top its energy is below zero, so it would form until it had pushed the Fermi level back.", "At a charge of −1, where it isn't stable, the last carriers may be the band's own, which only so small a cell holds near the defect. Only the nearest neighbours are listed, so longer bonds may be left out. HSE06 often makes so wide a gap too narrow, by a few tenths of an eV or, in the widest, by over 2 eV, so levels may lie further from one edge or both than is given, and one just inside the true gap may be missed. The edges' error also passes into the formation energies of charged states, and of those with a shallow or localised carrier.", "The remaining notes are on the crystal's structure and ground state.", "Learned potentials relaxed some other structures of this formula and put them higher, and DFT didn't calculate them, so one may still be lower."], "on_the_method": {"known_error": "Twenty donors' levels were 0.15 eV from measured ones on average, but the seven deeper than 0.1 eV were 0.4 off and the worst 1.4; formation energies were 0.5 eV off for Schottky and Frenkel pairs, nearly all in halides, and a like calculation of neutral oxygen vacancies was 0.8 eV off."}}, "run_times": {"this_property": ["Our DFT code, r²SCAN single point (28 atoms, 24 k-points): 17 s on 4 vCPUs (AMD EPYC).", "Our DFT code, HSE06 single point (28 atoms, 12 k-points): 86 s on 16 vCPUs (AMD EPYC).", "Our DFT code, r²SCAN single point with band energies (28 atoms, 48 k-points, bands at 4 k-points): 30 s on 4 vCPUs (AMD EPYC).", "Our DFT code, r²SCAN DFPT Γ-point phonons, permittivity and Born charges with their ground state (28 atoms, 24 k-points, further k-points of its own for the field's response): 2.2 min on 16 vCPUs (AMD EPYC).", "pydefect, finite-size charge corrections, 16 runs: 2 to 4 s each on 4 vCPUs, summing to 45 s.", "Its runs, timed or not, include those on the perfect crystal, and any on an element, but not those behind its hull of competing phases."]}}